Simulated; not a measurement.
{"formula": "Li4ErTm3Te8", "space_group": "R-3m", "property": "band gap", "method": {"name": "HSE06, without phonons or spin–orbit coupling, but for the values that name the coupling", "program": "our DFT code", "known_error": "In our tests on six semiconductors with 4f electrons in the core, HSE06's gap was narrower than the measured one, mostly an edge of absorption, by 0.35 eV on average and by up to 0.6."}, "notes": ["Whether the gap is direct is left open, since the calculated cell is nearly 4 copies of a smaller one, whose bands it folds together.", "Real 4f levels can lie within the gap, and absorb light below it.", "The remaining notes are on the crystal's structure and ground state.", "Er and Tm are calculated as trivalent, with their 4f electrons held in the core, so those moments and levels are left out. Their PAW files are pslibrary's, regenerated with an added f projector that was set by agreement with VASP.", "Tm's empty 4f level may really lie below the conduction band, and narrow the gap.", "The ground state's values with spin–orbit coupling are our DFT code's without it, plus the changes that VASP finds in r²SCAN, since our DFT code can't add it with our PAW files that hold 4f electrons in the core."], "caution": "The crystal's structure or ground state is in some doubt; see the notes after the results.", "values": {"band_gap_eV": 1.61, "gap_type": null, "least_direct_gap_eV": null, "band_gap_with_spin_orbit_eV": 1.3}, "structure": {"cell": {"a": 8.547, "c": 20.993}, "sites": [["Li", "3a", 0, 0, 0], ["Li", "9e", 0.5, 0, 0], ["Er", "3b", 0, 0, 0.5], ["Tm", "9d", 0.5, 0, 0.5], ["Te", "6c", 0, 0, 0.2505], ["Te", "18h", 0.1662, 0.8338, 0.0827]], "relaxed_in": "r²SCAN+rVV10", "starting_structure": "a calculated one from the Alexandria database"}, "ground_state": {"method": "r²SCAN+rVV10", "program": "our DFT code", "energy_above_hull_meV_per_atom": 3, "band_gap_eV": 1.3, "band_gap_with_spin_orbit_eV": 0.99, "magnetic_order_without_4f_moments": "none"}, "notes_on_the_results": {"notes": ["The gap with spin–orbit coupling is HSE06's, less the 0.31 eV that the coupling takes from the gap in VASP's r²SCAN on this structure. That is only an estimate, and may be too wide, since VASP's band edges weren't searched for. The coupling can't be added in our DFT code, since our PAW files with 4f electrons in the core are only scalar-relativistic.", "The remaining notes are on the crystal's structure and ground state.", "The ground state's band edges weren't searched for again with spin–orbit coupling, so its gap with that may be too wide."]}, "run_times": {"this_property": ["Our DFT code, HSE06 single point (16 atoms, 50 k-points): 3.4 min on 16 vCPUs (Intel Xeon)."]}}